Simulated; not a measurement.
{"formula": "RuSb4", "space_group": "C2/c", "property": "relaxed structure and formation energy", "method": {"name": "r²SCAN+rVV10", "program": "dft"}, "notes": ["A learned potential took the relaxation's first steps, and DFT finished it. No distortion of lower symmetry was looked for, except any that an order of spins or orbitals brings, so the crystal may be unstable against one.", "The values with spin–orbit coupling rest on a further run, with no atom moved. All the others leave it out.", "The hull is built from a list of measured and predicted phases of these elements, in the same method. Most of those were relaxed by a learned potential and then loosely by DFT, which in a few left the potential's cell as it was.", "In our tests the cohesive energies of 22 transition metals missed by 0.4 eV per atom on average, and a compound carries its elements' errors in proportion.", "A label such as Sb1 counts that element's sites, in the structure's order.", "The formation energy is relative to hcp Ru and rhombohedral Sb."], "caution": "Some of these results are doubtful; see the notes after them.", "values": {"formation_energy_eV_per_atom": -0.081, "energy_above_hull_meV_per_atom": 97, "cohesive_energy_eV_per_atom": 3.66, "band_gap_eV": 0.0, "states_at_fermi_level_per_eV_per_atom": 0.03, "unenhanced_sommerfeld_coefficient_mJ_per_K2_per_mol_of_atoms": 0.08, "density_g_per_cm3": 7.44, "volume_Å3_per_atom": 26.26, "magnetic_order": "none", "formation_energy_with_spin_orbit_eV_per_atom": -0.08, "band_gap_with_spin_orbit_eV": 0.0, "states_at_fermi_level_with_spin_orbit_per_eV_per_atom": 0.04, "dimensions_of_bonding": 3, "is_polar": false, "nearest_neighbours_Å": {"Ru–Sb": 2.6}, "neighbours": {"Ru": "6 Sb (2 at 2.60, 2 at 2.64 and 2 at 2.70 Å) [octahedron, angles 78 to 96°]", "Sb1": "1 Ru at 2.60 Å and 3 Sb (1 at 2.77, 1 at 2.82 and 1 at 2.90 Å)", "Sb2": "2 Ru at 2.64 and 2.70 Å and 2 Sb at 2.90 and 2.95 Å"}, "lowest_mixture_of_other_formulas": [{"formula": "RuSb2", "space_group": "Pnnm", "share_of_atoms": 0.6, "formation_energy_eV_per_atom": -0.296, "structure_is_from": "the Materials Project"}, {"formula": "Sb", "share_of_atoms": 0.4}], "energy_above_that_mixture_meV_per_atom": 97}, "structure": {"cell": {"a": 6.232, "b": 12.541, "c": 7.291, "beta": 112.83}, "sites": [["Ru", "4e", 0, 0.0788, 0.25], ["Sb", "8f", 0.2393, 0.2733, 0.8076], ["Sb", "8f", 0.2447, 0.0628, 0.6461]], "relaxed_in": "r²SCAN+rVV10", "before_relaxation": {"source": "a calculated one from the Alexandria database", "space_group": "C2/c", "cell": {"a": 6.306, "b": 12.693, "c": 7.372, "beta": 112.97}, "sites": [["Ru", "4e", 0, 0.0784, 0.25], ["Sb", "8f", 0.2404, 0.2739, 0.8071], ["Sb", "8f", 0.2425, 0.0626, 0.6452]]}}, "notes_on_the_results": {"notes": ["The states at the Fermi level are averaged over about 0.1 eV. Its bands overlap so little that this average may be what gives it most of them, so they and the Sommerfeld coefficient are only rough.", "Another structure of this formula, one built by analogy with a form of RuP₄, in space group P-1, lies 9 meV per atom above the crystal.", "No moments survive from a start with parallel spins.", "Any gap is under 0.05 eV, as the valence and conduction bands touch or nearly do.", "With spin–orbit coupling it has no gap, as the valence and conduction bands overlap by at least 0.03 eV. Without it there is none, as they overlap by at least 0.02 eV. The two overlaps come from different k-points, so a change in them needn't all be the coupling's.", "Its bands, in r²SCAN+rVV10, touch or overlap only slightly, and that functional can close a real gap."], "on_the_method": {"known_error": "On compounds with a large volume per atom in our tests, it missed measured formation enthalpies by 0.06 eV per atom and volumes by 1.7% on average. Its competing phases and elements may have used any of our builds. Put on one zero, their energies agreed within 0.13 meV per atom in nine of ten, but about one magnetic run in fifty ended in another state."}}, "run_times": {"relaxation_and_ground_state": ["The learned potential PET-MAD, first guess at the structure, which DFT may not use (10 atoms): 15 s on 4 vCPUs (Intel Xeon).", "r²SCAN+rVV10 single point (10 atoms, 36 k-points, spin-polarised): 24 s on 4 vCPUs (Intel Xeon).", "r²SCAN+rVV10 single point, 3 runs (10 atoms): from 7 s (180 k-points, light settings) to 17 s (420 k-points) on 16 vCPUs (Intel Xeon), summing to 38 s.", "r²SCAN+rVV10 relaxation (10 atoms, 180 k-points, 6 steps): 17 s on 16 vCPUs (Intel Xeon).", "r²SCAN+rVV10 single point with band energies, 3 runs (10 atoms, 240 k-points): from 7 s (bands at 40 k-points) to 30 s (bands at 259 k-points) on 16 vCPUs, summing to 45 s.", "r²SCAN+rVV10 single point with density of states (10 atoms, 80 k-points, 640-point k-mesh for the density of states): 30 s on 16 vCPUs (Intel Xeon).", "r²SCAN+rVV10+SOC single point with density of states (10 atoms, 80 k-points, 640-point k-mesh for the density of states): 8.4 min on 16 vCPUs (Intel Xeon).", "r²SCAN+rVV10+SOC single point with band energies (10 atoms, 80 k-points, bands at 13 k-points): 17 s on 16 vCPUs (AMD EPYC).", "Together these used 2.9 vCPU-hours."]}}